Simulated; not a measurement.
{"formula": "RbCuCl3", "space_group": "C2/c", "property": "lattice thermal conductivity", "of": {"temperature_K": 300}, "method": {"name": "the phonons' Boltzmann equation with three-phonon, four-phonon and isotope scattering but none by spins, and wave-like tunnelling between branches, on forces from r²SCAN+rVV10", "program": "The DFT code, phono3py 4.13 and FourPhonon 1.3, with our own scripts for the force constants", "known_error": "In our test of r²SCAN near 300 K on 7 crystals with such strongly damped phonons, it was typically a factor of 1.4 from the measured value, and mostly too low. None of those was a metal or a magnet, or held hydrogen."}, "notes": ["The crystal is taken as perfectly ordered, and any mixing of its elements on one kind of site, as in a solid solution, would usually lower the conductivity, and greatly if their masses differ widely.", "The conductivity is a mean over directions, for the perfect lattice as it is at 0 K, whether or not that survives to this temperature.", "The force constants were fitted to the forces in 36 randomly displaced supercells, with Born charges found by perturbation theory with PBEsol+U, on the crystal as relaxed in that, with a U of 7 eV on Cu.", "The strongest bonds set the cubic forces' share, which says little of a loosely held atom.", "The carriers' medians are weighted by the heat that each mode carries, and that of the free path needn't be the product of the other two. These medians follow whichever modes still carry the heat, so more scattering can raise them.", "Branches are counted from the lowest at each wavevector.", "The phonons' mesh has 350 wavevectors, and a listed mode's share of the heat is that of all its equivalent wavevectors together. The modes nearest Γ also stand for the longer waves that the mesh misses, so their shares, and those of the lowest frequencies, depend on the mesh. The four-phonon rates are sampled at random, so the lifetime and share of a mode that is scattered mostly that way can be far off.", "Tunnelling between branches is in the conductivity, and is left out of the shares of the heat and of the medians.", "An element's sites are numbered in the order in which the structure lists them.", "The heat capacity and the diffusivity too are the vibrations' alone.", "Wavevectors q are in the reciprocal axes of the conventional cell.", "The remaining notes are on the crystal's structure and ground state.", "A real form can lie above another if it is made at high pressure or temperature. DFT can also misrank two forms, as r²SCAN puts rutile above anatase, and hcp Co above bcc.", "Without a U, the gap in r²SCAN+rVV10 of a compound with moments on an open d shell can be several times too narrow.", "r²SCAN+rVV10 can choose the wrong magnetic order, or give one to a crystal that really has none."], "caution": "Some of these results are doubtful; see the notes after them.", "values": {"conductivity_W_per_m_K": 0.58, "conductivity_by_axis_W_per_m_K": {"a": 0.55, "b": 0.47, "c": 0.73}, "principal_conductivities_W_per_m_K": [0.47, 0.54, 0.75], "isotopically_pure_conductivity_W_per_m_K": 0.59, "conductivity_in_100_nm_grains_W_per_m_K": 0.54, "conductivity_by_axis_within_one_100_nm_grain_W_per_m_K": {"a": 0.49, "b": 0.43, "c": 0.69}, "frequency_below_which_heat_is_carried_in_100_nm_grains_cm-1": {"50%": 30, "90%": 71}, "percent_of_heat_by_the_lowest_three_branches_in_100_nm_grains": 59, "lattice_thermal_diffusivity_mm2_per_s": 0.37, "isochoric_heat_capacity_MJ_per_m3_K": 1.6, "heat_carriers": {"median_free_path_nm": 7.1, "median_speed_km_per_s": 1.7, "median_lifetime_ps": 3.8, "percent_of_heat_capacity_that_carries_half_the_heat": 0.84}, "frequency_below_which_heat_is_carried_cm-1": {"50%": 29, "90%": 67}, "percent_of_heat_by_frequency_cm-1": {"0 to 10": 5, "10 to 20": 25, "20 to 30": 24, "30 to 40": 16, "40 to 50": 8, "50 to 60": 8, "60 to 70": 4, "70 to 80": 2, "80 to 90": 2, "90 to 100": 1, "over 100": 5}, "percent_of_heat_by_branch": {"1": 23, "2": 20, "3": 20, "4": 6, "5": 6, "6": 3, "7 to 60": 22}, "modes_that_carry_the_most_heat": [{"branch": 3, "at": "q = (1/5, 0, 0)", "equivalent_wavevectors": 2, "frequency_cm-1": 18, "speed_km_per_s": 3.2, "lifetime_ps": 15, "percent_of_heat": 3.2}, {"branch": 3, "at": "q = (0, 1/7, 0)", "equivalent_wavevectors": 2, "frequency_cm-1": 23, "speed_km_per_s": 3.2, "lifetime_ps": 9.4, "percent_of_heat": 2.6}, {"branch": 3, "at": "q = (1/5, 1/7, 0)", "equivalent_wavevectors": 4, "frequency_cm-1": 29, "speed_km_per_s": 3.1, "lifetime_ps": 6.4, "percent_of_heat": 2.5}, {"branch": 1, "at": "q = (1/5, 0, 0)", "equivalent_wavevectors": 2, "frequency_cm-1": 8, "speed_km_per_s": 1.9, "lifetime_ps": 31, "percent_of_heat": 2.4}, {"branch": 3, "at": "q = (0, 0, 1/5)", "equivalent_wavevectors": 2, "frequency_cm-1": 18, "speed_km_per_s": 3.3, "lifetime_ps": 10, "percent_of_heat": 2.2}, {"branch": 3, "at": "q = (0, 1/7, 1/5)", "equivalent_wavevectors": 4, "frequency_cm-1": 25, "speed_km_per_s": 2.8, "lifetime_ps": 5.9, "percent_of_heat": 1.9}, {"branch": 2, "at": "q = (0, 0, 1/5)", "equivalent_wavevectors": 2, "frequency_cm-1": 7, "speed_km_per_s": 1.6, "lifetime_ps": 34, "percent_of_heat": 1.8}, {"branch": 2, "at": "q = (1/5, 0, 0)", "equivalent_wavevectors": 2, "frequency_cm-1": 11, "speed_km_per_s": 1.9, "lifetime_ps": 24, "percent_of_heat": 1.8}], "heat_capacity_weighted_anharmonic_linewidth_percent_of_frequency": 7.7, "cubic_forces_at_classical_thermal_displacements_percent_of_harmonic": 25, "four_phonon_percent_of_heat_carrying_phonons_scattering": 19, "tunnelling_percent_of_conductivity": 33}, "structure": {"cell": {"a": 11.945, "b": 6.84, "c": 12.099, "beta": 90.53}, "sites": [["Rb", "8f", 0.1669, 0.4795, 0.3733], ["Cu", "4a", 0, 0, 0], ["Cu", "4e", 0, 0.9571, 0.25], ["Cl", "8f", 0.0745, 0.2025, 0.1377], ["Cl", "8f", 0.0847, 0.2764, 0.6434], ["Cl", "8f", 0.1645, 0.0181, 0.9052]], "relaxed_in": "r²SCAN+rVV10", "starting_structure": "a calculated one from the Materials Project"}, "ground_state": {"method": "r²SCAN+rVV10", "program": "dft", "energy_above_hull_meV_per_atom": 15, "magnetic_order": "antiferromagnetic"}, "notes_on_the_results": {"notes": ["The direction of the lowest principal value lies along b.", "The forces are those of the antiferromagnetic state that was calculated, at 0 K. Its spins then have less symmetry than the crystal, so the fit averages the force constants over their domains, and misses the harmonic forces by 0.5%. Heat that the spins carry is left out, and so is their scattering of phonons. That scattering would lower the lattice's part, above all where the spins are disordered. In our test at 300 K, MnF₂, MnO and MnTe, and NiO and Fe₂O₃ with a U, came out at 0.7 to 1.4 times their measured conductivities, but Cr₂O₃ at 3.4 times.", "The conductivity would be 17% higher without four-phonon scattering, and unchanged in the relaxation-time approximation.", "Our own correction for the longest sound waves, which phono3py's mesh samples poorly, gives 9% of the conductivity.", "The grains' walls are taken to scatter every phonon. The conductivity in grains includes 0.19 W/(m K) of tunnelling, which was calculated again with the walls' scattering added to the modes' widths. The values by axis within one grain include tunnelling.", "Tunnelling isn't calculated again for the mean values without four-phonon scattering and with one isotope of each element, but is held at 0.19 W/(m K).", "By the fitted force constants, the lowest optical mode at Γ is 37 cm⁻¹, moving the atoms mostly along b, with 42% of its kinetic energy on Rb, 40% on Cl (17% on Cl2 and 16% on Cl1) and 18% on Cu (18% on Cu2); and the lowest mode of the waves that double the cell, at q = (0, 0, 1/2), is 17 cm⁻¹, moving the atoms mostly along b, with 44% of its kinetic energy on Cl (16% on Cl1 and 14% on Cl3), 34% on Rb and 22% on Cu (12% on Cu2). Under 40 cm⁻¹ the fit can be off by tens of cm⁻¹, and can hide a weak instability. A mode can be low because its atoms are heavy, so these shares needn't show which atom is held most loosely.", "At 300 K its phonons are strongly damped. Heat then also shifts their frequencies, which is left out, and can change the value by a third or more.", "A separate calculation of its harmonic spectrum, by frozen waves, found no imaginary mode at its own wavevectors.", "The remaining notes are on the crystal's structure and ground state.", "The crystal lies 15 meV per atom above another structure of this formula, one from the Materials Project in space group I4/mcm."]}, "run_times": {"this_property": ["Drawing of randomly displaced supercells: 2 s on 4 vCPUs (AMD EPYC).", "r²SCAN+rVV10 single point, 40 runs (spin-polarised): from 37 s (160 atoms, 1 k-point) to 5.6 min (200 atoms, 2×2×2 k-mesh) on 16 vCPUs, summing to 65 min.", "PBEsol+U single point, 4 runs (40 atoms, spin-polarised): from 13 s (12 k-points) to 35 s (48 k-points) on 16 vCPUs (AMD EPYC), summing to 98 s.", "PBEsol+U search for the lowest filling of the orbitals (40 atoms, 4 k-points, spin-polarised, light settings): 25 s on 4 vCPUs (AMD EPYC).", "PBEsol+U relaxation (40 atoms, 24 k-points, spin-polarised, 5 steps): 38 s on 16 vCPUs (AMD EPYC).", "PBEsol+U single point with band energies, 2 runs (40 atoms, 48 k-points, spin-polarised): 93 s (bands at 68 k-points) and 96 s (bands at 58 k-points) on 16 vCPUs (AMD EPYC).", "PBEsol+U DFPT permittivity and Born charges with their ground state (40 atoms, 24 k-points, further k-points of its own for the field's response, spin-polarised): 4.5 min on 16 vCPUs (AMD EPYC).", "phono3py and FourPhonon, phonon Boltzmann transport with three-phonon scattering and randomly sampled four-phonon processes, after a fit of force constants to given forces (20 atoms, 350 three-phonon q-points): 5.4 min on 16 vCPUs (AMD EPYC).", "Together these used 21 vCPU-hours."]}}